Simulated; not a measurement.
{"formula": "Y2MgPtO6", "space_group": "P2_1/c", "property": "Seebeck coefficient against doping and temperature", "of": {"carriers": "electrons"}, "method": {"name": "Boltzmann equation at a constant relaxation time, on HSE06's bands with spin–orbit coupling, as our own script fitted them to its levels and r²SCAN's", "program": "The DFT code and BoltzTraP2 26.3.1", "known_error": "In our only tests with gaps over 1 eV in r²SCAN, on three oxides and TiCoSb, whose gaps reach 2.2 eV, it fell short of all 14 measured coefficients, typically by a third."}, "notes": ["BoltzTraP2 interpolated the bands from 91 k-points that symmetry leaves distinct, and misses further points near the edges by about 1 meV.", "Each mass is that of one parabolic band with as many electrons and the same conductivity or Seebeck coefficient.", "The values without an axis are for grains of all orientations side by side. In so low a symmetry the axes are the conductivity's principal ones, which are found anew at each doping and temperature.", "While one sign of carrier conducts, the coefficient depends on how the relaxation time changes with energy, and not on its length. The second set of values has scattering in proportion to the density of states, which in doped crystals missed measurements by more, nearly always falling short, and sometimes had the wrong sign.", "Doping only moves the Fermi level in the static crystal's bands, which is crude at 10²¹ per cm³. Phonon drag and polarons are left out, and whether the crystal can be so doped or so heated isn't calculated.", "The remaining notes are on the crystal's structure and ground state.", "In our tests on compounds of Rh, Ir, Pd, Pt or Au with oxygen or a halogen, the gap in r²SCAN was typically 30 to 50% narrower than HSE06's, which may itself be too wide."], "caution": "Some of these results are doubtful; see the notes after them.", "structure": {"cell": {"a": 5.308, "b": 5.665, "c": 9.271, "beta": 124.46}, "sites": [["Y", "4e", 0.271, 0.0727, 0.7496], ["Mg", "2a", 0, 0, 0], ["Pt", "2d", 0.5, 0, 0.5], ["O", "4e", 0.1326, 0.0463, 0.2525], ["O", "4e", 0.2491, 0.6936, 0.0591], ["O", "4e", 0.3749, 0.1969, 0.06]], "relaxed_in": "r²SCAN", "starting_structure": "a guess, made by putting other elements into another crystal's structure, and relaxing or resizing it with learned potentials"}, "values": {"net_doping_per_cm3": [1e+18, 1e+19, 1e+20, 1e+21], "seebeck_coefficient_microvolt_per_K": {"300 K": [-665, -467, -275, -112], "600 K": [-758, -559, -362, -173], "900 K": [-798, -599, -401, -205]}, "seebeck_coefficient_with_scattering_by_density_of_states_microvolt_per_K": {"300 K": [-577, -380, -195, -59], "600 K": [-687, -489, -294, -117], "900 K": [-744, -545, -348, -159]}, "seebeck_coefficient_by_axis_microvolt_per_K": {"best conducting": {"300 K": [-673, -476, -285, -125], "600 K": [-773, -575, -378, -189], "900 K": [-810, -612, -414, -217]}, "second": {"300 K": [-648, -450, -259, -101], "600 K": [-740, -542, -344, -152], "900 K": [-779, -580, -382, -185]}, "third": {"300 K": [-660, -462, -269, -82], "600 K": [-722, -524, -326, -133], "900 K": [-765, -566, -368, -174]}}, "conductivity_over_relaxation_time_1e18_per_ohm_m_s": {"300 K": [0.011, 0.11, 1.1, 9.7], "600 K": [0.0088, 0.088, 0.87, 7.9], "900 K": [0.0069, 0.069, 0.69, 6.3]}, "conductivity_over_relaxation_time_by_axis_1e18_per_ohm_m_s": {"best conducting": {"300 K": [0.018, 0.18, 1.8, 18], "600 K": [0.016, 0.16, 1.6, 16], "900 K": [0.014, 0.14, 1.4, 13]}, "second": {"300 K": [0.0077, 0.076, 0.74, 6.2], "600 K": [0.0054, 0.054, 0.53, 4.6], "900 K": [0.0039, 0.039, 0.38, 3.4]}, "third": {"300 K": [0.0068, 0.068, 0.66, 5.3], "600 K": [0.0046, 0.046, 0.45, 3.6], "900 K": [0.0031, 0.031, 0.3, 2.6]}}, "fermi_level_above_the_conduction_band_bottom_eV": {"300 K": [-0.13, -0.07, 0.0, 0.09], "600 K": [-0.33, -0.21, -0.09, 0.05], "900 K": [-0.55, -0.37, -0.19, 0.0]}, "conductivity_mass_in_electron_masses": {"300 K": [2.6, 2.6, 2.6, 2.9], "600 K": [3.2, 3.2, 3.2, 3.6], "900 K": [4.1, 4.1, 4.1, 4.4]}, "seebeck_mass_in_electron_masses": {"300 K": [3.8, 3.8, 3.9, 4.1], "600 K": [3.9, 3.9, 3.9, 3.8], "900 K": [3.5, 3.5, 3.5, 3.4]}, "highest_power_factor_over_relaxation_time_1e10_W_per_m_K2_s": {"300 K": 13, "600 K": 24, "900 K": 27}, "doping_at_that_power_factor_per_cm3": {"300 K": 7e+20, "600 K": 1e+21, "900 K": 1e+21}, "seebeck_coefficient_at_that_power_factor_microvolt_per_K": {"300 K": -138, "600 K": -173, "900 K": -205}, "gap_of_these_bands_eV": 3.89}, "ground_state": {"method": "r²SCAN", "program": "dft", "energy_above_hull_meV_per_atom": 20, "magnetic_order": "none"}, "notes_on_the_results": {"notes": ["The bands are r²SCAN's, corrected by a fit to HSE06's own levels at 41 k-points. Near the edges the fit misses a point that is left out of it by about 1 meV, on average.", "The bands have a gap of 3.89 eV, against a gap of 2.56 eV in r²SCAN with spin–orbit coupling.", "Within 0.3 eV of their bottom, the conduction bands have minima at the zone-boundary point k = (0.5, 0.5, −0.5) (one valley), at the zone-boundary point k = (0.5, 0.5, −0.5) (one valley, 0.03 eV higher) and at Γ (one valley, 0.24 eV higher). Here k is in the reciprocal axes of the conventional cell. Valleys with a barrier of under 15 meV between them count as one.", "The highest power factor is sought among the dopings of 10¹⁷ to 10²¹ per cm³ that give the coefficient the carriers' own sign, and leave the Fermi level within 0.5 eV of the gap. At 600 and 900 K it is still rising at one of those limits."]}, "run_times": {"this_property": ["r²SCAN+SOC single point with band energies, 4 runs (20 atoms, 48 k-points): from 10 s (bands at 6 k-points) to 33 s (bands at 55 k-points) on 16 vCPUs, summing to 78 s.", "Gaussian-process model of a hybrid's correction to the bands, 3 runs: 1 to 2 s each on 4 vCPUs (AMD EPYC), summing to 5 s.", "HSE06+SOC single point with band energies, 4 runs (20 atoms, 24 k-points, light settings): from 57 s to 2.2 min (both of those: bands at 9 k-points) on 32 vCPUs, summing to 6.4 min.", "BoltzTraP2, band interpolation and Boltzmann transport (20 atoms, 10 bands, 91 irreducible k-points): 5 s on 4 vCPUs (AMD EPYC).", "BoltzTraP2, band interpolation and search for valleys (20 atoms, 10 bands, 91 irreducible k-points): 2 s on 4 vCPUs (AMD EPYC).", "Together these used 3.8 vCPU-hours."]}}